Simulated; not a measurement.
{"formula": "Cu2GeTe3", "space_group": "Imm2", "property": "lattice thermal conductivity", "of": {"temperature_K": 600}, "method": {"name": "the phonons' Boltzmann equation with three-phonon, four-phonon and isotope scattering but none by electrons, and wave-like tunnelling between branches, on forces from r²SCAN+rVV10", "program": "The DFT code, phono3py 4.13 and FourPhonon 1.3, with our own scripts for the force constants", "known_error": "In our tests near 300 K, some in PBEsol, crystals that were too anharmonic for this method or had imaginary modes came out at 0.3 to 4 times the measured value."}, "notes": ["The crystal is taken as perfectly ordered, and any mixing of its elements on one kind of site, as in a solid solution, would usually lower the conductivity, and greatly if their masses differ widely.", "The supercells' electrons are smeared by 0.2 eV, which weakens any anomaly that comes from the Fermi surface.", "Wavevectors q are in the reciprocal axes of the conventional cell.", "The values leave out spin–orbit coupling.", "The remaining notes are on the crystal's structure and ground state.", "r²SCAN+rVV10 puts Cu's and Ag's filled d levels too high, so such a compound's gap is typically 0.6 to 1.1 eV too narrow, and can close."], "caution": "Some of these results are doubtful; see the notes after them.", "values": {"conductivity_W_per_m_K": null}, "structure": {"cell": {"a": 4.272, "b": 12.591, "c": 5.883}, "sites": [["Cu", "4d", 0, 0.3326, 0], ["Ge", "2a", 0, 0, 0.0245], ["Te", "2b", 0, 0.5, 0.2434], ["Te", "4d", 0, 0.1729, 0.2673]], "relaxed_in": "r²SCAN+rVV10", "starting_structure": "a calculated one from the Materials Project"}, "ground_state": {"method": "r²SCAN+rVV10", "program": "dft", "energy_above_hull_meV_per_atom": 15, "magnetic_order": "none"}, "notes_on_the_results": {"notes": ["The conductivity isn't settled, since in displacements as large as thermal motion's at 600 K the cubic forces are 30.6% of the harmonic ones, and we trust force constants of the lattice at rest only up to 30%. Its phonons' widths are on average 3.6% of their frequencies. The fitted force constants give no imaginary phonon.", "The solution itself came to 4.33 W/(m K), as a mean over directions. That and the figures below may be far off, and count as no values. In our tests, crystals that were too anharmonic mostly came out at 0.4 to 0.9 times their measured conductivities, but CuI at 4 times. The force constants were fitted to the forces in 244 randomly displaced supercells, without the long-range forces of Born charges, which need a gap.", "By direction, the solution came to 4.27 W/(m K) along a, 4.56 along b and 4.15 along c.", "In r²SCAN+rVV10 the crystal has no gap, or one of under 0.1 eV. Heat that electrons carry, which is most of a good metal's, is left out, and so is their scattering of phonons. In our test, InAs, InSb and black phosphorus, whose calculated gaps are under 0.1 eV, came within 13% of their measured conductivities. Cu, TiC and θ-TaN came within 15% of the lattice's part in published calculations that have that scattering, but W was 4 times as high. Al was about 2 to 3.5 times as high as published even without it. TiN, HfN, TaC and NbC, which were checked for their high values, were 4 to 9 times as high as published lattice parts.", "The heat capacity is 1.56 MJ/(m³ K). In displacements as large as classical thermal motion's, the cubic forces are 31% of the harmonic ones. The strongest bonds set that figure, which says little of a loosely held atom. Over all the modes, most of which carry little heat, the phonons' widths are on average 3.6% of their frequencies, and would be 1.4% without four-phonon scattering. Four-phonon collisions make 25% of the scattering of those that carry the heat.", "Half of the heat is carried by phonons below 35 cm⁻¹, and nine tenths below 78, in a spectrum that reaches 232. Half is carried by free paths of over 49 nm, in modes that hold 1.2% of the heat capacity. Half is carried by phonons that are faster than 2.0 km/s, and half by those that live longer than 24 ps. These medians follow whichever modes still carry the heat, so more scattering can raise them.", "By frequency, in steps of 10 cm⁻¹ from zero, the shares of the heat are 4, 17, 19, 17, 13, 8, 7, 6, 3 and 2%, with 3% above 100. By branch, counted from the lowest at each wavevector, the first 6 carry 26, 25, 24, 5, 5 and 4%, and the other 12 together 11%.", "These are the 8 modes with the largest shares of the heat on this mesh of 2,210 wavevectors, each with its number of equivalent wavevectors, its frequency, speed and lifetime, and their joint share: branch 3 at q = (0, 1/5, 0), ×2, 21 cm⁻¹, 3.9 km/s, 120 ps, 2.3%; branch 3 at q = (1/17, 1/5, 0), ×4, 26 cm⁻¹, 3.7 km/s, 82 ps, 2.1%; branch 3 at q = (0, 0, 1/13), ×2, 15 cm⁻¹, 3.5 km/s, 170 ps, 2.0%; branch 3 at q = (1/17, 1/5, 1/13), ×8, 32 cm⁻¹, 3.7 km/s, 41 ps, 1.9%; branch 3 at q = (1/17, 0, 1/13), ×4, 26 cm⁻¹, 4.0 km/s, 67 ps, 1.9%; branch 3 at q = (0, 1/5, 1/13), ×4, 28 cm⁻¹, 4.0 km/s, 59 ps, 1.8%; branch 3 at q = (1/17, 0, 0), ×2, 17 cm⁻¹, 3.7 km/s, 120 ps, 1.6%; branch 1 at q = (1/17, 0, 0), ×2, 7 cm⁻¹, 1.6 km/s, 560 ps, 1.4%. The modes nearest Γ also stand for the longer waves that the mesh misses, so their shares, and those of the lowest frequencies, depend on the mesh. The four-phonon rates are sampled at random, so the lifetime and share of a mode that is scattered mostly that way can be far off.", "It would be 37% higher without four-phonon scattering, 1% higher with one isotope of each element, and 2% lower by relaxation times, which treat every collision as resisting the flow. Tunnelling between modes gives 3% of it, or 0.12 W/(m K), which is left out of the shares of the heat above. Tunnelling isn't calculated again for any figure in grains, with one isotope or without four-phonon scattering. Our own correction for the longest sound waves, which phono3py's mesh samples poorly, gives 11% of the conductivity. In grains of 100 nm, whose walls scatter every phonon, it is 2.65 W/(m K), or 61% as much.", "A separate calculation of its harmonic spectrum, by frozen waves, found no imaginary mode at its own wavevectors."]}, "run_times": {"this_property": ["Drawing of randomly displaced supercells: 1 s on 4 vCPUs (Intel Xeon).", "r²SCAN+rVV10 single point, 248 runs: from 9 s (18 atoms, 45 k-points) to 49 s (30 atoms, 60 k-points) on 16 vCPUs, summing to 83 min.", "phono3py and FourPhonon, phonon Boltzmann transport with three-phonon scattering and randomly sampled four-phonon processes, after a fit of force constants to given forces (6 atoms, 2,210 three-phonon q-points): 4.9 min on 16 vCPUs (Intel Xeon).", "Together these used 23 vCPU-hours."]}}